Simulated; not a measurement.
{"formula": "CuBr", "space_group": "F-43m", "property": "the gap in a hybrid whose exact exchange follows the crystal's screening at every distance", "method": {"name": "a range-separated dielectric-dependent hybrid, starting from the crystal as relaxed in r²SCAN", "program": "dft", "run_in": "DD-RSH-CAM with spin–orbit coupling", "in_general": "DD-RSH-CAM (Chen et al., 2018, Phys. Rev. Materials 2, 073803) has full exact exchange at short range, and at long range a share 1/ε∞, by r²SCAN. Elements beyond Ni bring spin–orbit coupling, except beside some lanthanides. Zero-point motion is omitted. On 37 semiconductors without O or Cu, at measured cells, its mean error was 0.16 eV, and plain HSE06's 0.22. Many oxides' gaps are 0.5 to 1 eV too wide. The DFT code gives the permittivity, the screening and the levels. Our own scripts fit the range, and find the band edges, taking levels between the k-mesh's points from a like hybrid of shorter range.", "caveats": ["In our tests DD-RSH-CAM gives Cu₂O its measured gap, but makes those of CuCl, CuBr and CuI 0.5 to 0.8 eV too wide."]}, "notes": ["The DFT code calculated the crystal as relaxed in r²SCAN, with no atom moved, and made its orbitals self-consistent in the dielectric-dependent hybrid DD-RSH-CAM. Here its share of exact exchange falls from 100% at short range to 19.6% at long range, and the rest is PBE's. The share is half way down when two electrons are 0.38 Å apart.", "The share at long range is the inverse of the electronic permittivity, which by perturbation theory in r²SCAN is 5.10.", "In our tests DD-RSH-CAM gives Cu₂O its measured gap, but makes those of CuCl, CuBr and CuI 0.5 to 0.8 eV too wide."], "structure": {"cell": {"a": 5.656}, "sites": [["Cu", "4a", 0, 0, 0], ["Br", "4c", 0.25, 0.25, 0.25]], "relaxed_in": "r²SCAN", "starting_structure": "a measured one from the Crystallography Open Database"}, "values": {"band_gap_by_DD-RSH-CAM_in_eV": 3.7, "excess_of_the_least_direct_gap_over_the_band_gap_by_DD-RSH-CAM_in_eV": 0, "electronic_permittivity_by_r²SCAN": 5.1, "inverse_range_of_the_screening_in_Å⁻¹": 1.25}, "notes_on_the_results": {"notes": ["The inverse range, μ = 1.25 Å⁻¹, is fitted to the screening, as calculated at 168 wavevectors in the random-phase approximation on r²SCAN's bands.", "Band gap in DD-RSH-CAM, with spin–orbit coupling: 3.70 eV, direct, at Γ. Without the coupling the band gap is 3.79 eV."]}, "run_times": {"this_calculation": ["r²SCAN DFPT permittivity and Born charges with their ground state (2 atoms, 8×8×8 k-mesh, 8×8×8 k-mesh for the field's response in a reduced basis): 91 s on 4 vCPUs (Intel Xeon).", "RPA@r²SCAN dielectric matrix at one q-point with its ground state (2 atoms, 2×2×2 k-mesh, 406 empty bands, 150 eV screening cutoff): 2 s on 4 vCPUs (Intel Xeon).", "DD-RSH-CAM single point (2 atoms, 7×7×7 k-mesh): 13 s on 16 vCPUs (Intel Xeon).", "r²SCAN+SOC single point with band energies (2 atoms, 7×7×7 k-mesh, with a search for the band edges over many further k-points): 7 s on 4 vCPUs (Intel Xeon).", "DD-RSH-CAM+SOC single point (2 atoms, 7×7×7 k-mesh): 22 s on 16 vCPUs (Intel Xeon).", "DD-RSH-CAM's screened stand-in+SOC single point with band energies (2 atoms, 7×7×7 k-mesh, bands at 1 k-point): 69 s on 16 vCPUs (Intel Xeon).", "Together these used 34 vCPU-minutes."]}}